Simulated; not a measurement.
{"formula": "ZrB12", "space_group": "Fm-3m", "property": "relaxed structure and ground state", "method": {"name": "LAK", "program": "VASP 6.6.1", "in_general": "The crystal is relaxed with density functional theory in VASP, a plane-wave PAW code, using LAK, a meta-GGA functional, with spin. DFT starts from a learned potential's guess (PET-MAD or PET-OMat) where that lies near the starting structure, and from the starting structure too where the guess goes far. A few collinear magnetic orders are tried wherever a moment survives, and the relaxation keeps the starting symmetry unless such an order lowers it. All this is at 0 K, for perfectly ordered crystals, without zero-point energy, spin–orbit coupling, a Hubbard U or long-range dispersion forces. VASP gives the energies, forces and stresses, and our own optimiser moves the atoms and the cell, with the stress corrected for the finite cutoff."}, "values": {"volume_Å3_per_atom": 7.84, "density_g_per_cm3": 3.6, "formation_energy_eV_per_atom": -0.229, "band_gap_eV": 0.0, "magnetic_order": "none"}, "structure": {"cell": {"a": 7.413}, "sites": [["Zr", "4a", 0, 0, 0], ["B", "48i", 0.5, 0.1696, 0.1696]], "relaxed_in": "LAK", "starting_structure": "a measured one from the Crystallography Open Database", "before_relaxation": {"space_group": "Fm-3m", "cell": {"a": 7.408}, "sites": [["Zr", "4a", 0, 0, 0], ["B", "48i", 0.5, 0.1698, 0.1698]]}}, "measured": ["Measured at 293 K: a = 7.408 Å (Zeitschrift für Kristallographie - New Crystal Structures 217, 301, 2002; COD 8100741). The relaxed volume is 0.2% larger. In the measured cell, the relaxed fractional coordinates put every atom within 0.01 Å of its measured place."], "notes_on_the_results": {"notes": ["Relaxed ZrB₁₂: space group Fm-3m, 13 atoms in the primitive cell, 7.84 Å³ per atom, 3.60 g/cm³", "Neighbours: Zr has 24 B at 2.75 Å. B has 5 B (1 at 1.69 and 4 at 1.78 Å) and 2 Zr at 2.75 Å.", "Formation energy: −0.229 eV per atom, from hcp Zr (space group P6_3/mmc) and α-rhombohedral B (space group R-3m).", "Magnetism: no moments survive from a start with parallel spins.", "Band gap (LAK): none, so it is a metal. The density of states at the Fermi level, averaged over about 0.1 eV, is 0.09 per eV per atom."]}, "run_times": {"this_calculation": ["VASP, LAK single point, 2 runs (13 atoms): 61 s (4×4×4 k-mesh, spin-polarised, light settings) and 64 s (432 k-points) on 4 vCPUs (AMD EPYC).", "The learned potential PET-OMat, finite-difference Hessian to precondition DFT's relaxation (13 atoms): 13 s on 4 vCPUs (AMD EPYC).", "VASP, LAK relaxation (13 atoms, 6×6×6 k-mesh, 3 steps): 2.0 min on 4 vCPUs (AMD EPYC).", "VASP, LAK single point with band energies (13 atoms, 432 k-points, bands at 45 k-points): 2.2 min on 4 vCPUs (AMD EPYC).", "Together these used 26 vCPU-minutes."]}}